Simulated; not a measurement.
{"material": "YScO₃/Ba₀.₅Sr₀.₅Sn₀.₂₅Ge₀.₇₅O₃ on Na₀.₅Ag₀.₅TaO₃(001)", "family": "junctions of perovskite oxides", "design": {"substrate": "Na0.5Ag0.5TaO3", "face": "001", "first": "YScO3", "second": "Ba0.5Sr0.5Sn0.25Ge0.75O3"}, "junction": "YScO₃/Ba₀.₅Sr₀.₅Sn₀.₂₅Ge₀.₇₅O₃ on Na₀.₅Ag₀.₅TaO₃(001)", "structure": "perovskite", "substrate": "Na₀.₅Ag₀.₅TaO₃", "face": "(001)", "method": {"program": "dft", "version": "0.2.0 for most permittivities and relaxations of superlattices", "settings": "PAW at 520 eV. Each layer is relaxed in r²SCAN as a strained bulk crystal. Its band edges are those of a dielectric-dependent hybrid, which is PBE0 with its share of exact exchange set once to the inverse of the layer's electronic permittivity in r²SCAN. r²SCAN adds the shifts from a finer k-mesh and from spin–orbit coupling. The potentials at the atoms of an r²SCAN superlattice line up the two layers, whose middles are held while the interfaces relax, and the barriers are the mean of its two interfaces'."}, "check_against_measurements": {"summary": "The barrier for holes was compared with five measured junctions (Schafranek et al., 2011; Treske et al., 2015; Baniecki et al., 2017; Kim et al., 2019; Hoffmann et al., 2026), which are too few for a verdict. Two of the five are photoemission values that their authors think 0.3 and 0.4 eV too small, and two more junctions were left out since laboratories disagree. Its mean error was 0.58 eV in a value, more than the measured values' mean size of 0.34 eV, and 0.43 eV in a change between two junctions, which beats predicting no change (0.73 eV) only through one of the five. Two barriers calculated as 1.1 eV were measured as 0.16 and 0.30 eV, and one calculated as −0.54 eV as 0.15 eV. HSE06, which hadn't been chosen beforehand, did better on the same five, with 0.37 eV in a value and 0.16 eV in a change. The barrier for electrons did worse than predicting no change, with a mean error of 1.2 eV on six junctions, whose values were derived from valence offsets and gaps, or from tunnelling fits that their authors call underestimates (Kim et al., 2017 and 2019; Cho et al., 2021). Alloys and the gaps are unchecked.", "properties": {"barrier for holes": {"bar": "missed, with too few cases, an error in a change of 0.43 eV, against a bar of 0.35 and 0.73 for predicting no change, and an error in a value of 0.58 eV, against a bar of 0.17", "least_change_taken_as_resolved": "0.75 eV"}}, "failed": {"barrier for electrons": "an error in a change of 0.83 eV, against a bar of 0.13 and 0.27 for predicting no change"}}, "warnings": "An alloy is one small ordered cell, the interfaces are undoped, and the atoms don't vibrate. Whether a layer could be grown, or would relax its strain, separate or take another structure, is untested. Each bulk layer keeps a centre of inversion, so a ferroelectric is calculated unpolarised. The superlattice's free planes can polarise. In five junctions with a titanate, barring their moves in the plane changed the r²SCAN line-up by up to 0.05 eV. Relaxed in the DFT code's r²SCAN, eleven alloys' lattice constants lay from 0.1% below to 0.8% above the interpolated ones, so an alloy's strains can be out by that much. Two B cations in equal amounts are in rock-salt order, whose gap may be far from a random alloy's. The layers share an AO plane at one interface and a BO₂ plane at the other, and the barriers are the mean of the two. Those planes leave no charge even where the cations' valences differ, so any electron gas is left out.", "definitions": "The barrier for electrons is the second layer's conduction edge less the first's, and that for holes is the first's valence edge less the second's. Of the four methods, the last is the result, and the only one that the check against measurements speaks of. The substrate only sets the lattice in the plane. Strain is positive under tension, against a lattice that in an alloy is interpolated linearly between calculated ones.", "barriers_from_the_first_layer_into_the_second_eV": {"r²SCAN": {"electrons": -4.329, "holes": 0.191}, "HSE06": {"electrons": -4.716, "holes": 0.309}, "dielectric-dependent hybrid": {"electrons": -4.78, "holes": 0.242}, "that hybrid with spin–orbit coupling": {"electrons": -4.776, "holes": 0.245}}, "calculated_alignment": "staggered (type II)", "layers": [{"material": "YScO₃", "is_an_ordered_model_of_an_alloy": false, "strains_along_the_cell_vectors_in_the_plane_percent": [-0.93, -0.93], "principal_strains_in_the_plane_percent": [-0.93, -0.93], "strain_along_the_growth_percent": 1.24, "mean_bonds_A": {"Sc–O": 2.094}, "mean_B_O_B_angles_degrees": {"in the plane": 141.0, "across the plane": 137.8}, "electronic_permittivity_r2scan": 4.34, "share_of_exact_exchange": 0.23, "orbitals_of_the_edges_r2scan": {"valence": {"O 2p": 0.965, "Y 4p": 0.006, "Y 4d": 0.026}, "conduction": {"O 2p": 0.058, "Sc 3d": 0.841, "Y 4d": 0.1}}, "gap_eV": {"r²SCAN": 5.016, "HSE06": 6.299, "dielectric-dependent hybrid": 6.849, "that hybrid with spin–orbit coupling": 6.842}, "structure_before_relaxing_A": {"symbols": ["O", "O", "O", "O", "O", "O", "O", "O", "O", "O", "O", "O", "Sc", "Sc", "Sc", "Sc", "Y", "Y", "Y", "Y"], "cell": [[5.522, 0.0, 0.0], [0.0, 5.522, 0.0], [0.0, 0.0, 7.927456]], "positions": [[1.24245, 1.51855, -0.198182], [4.00345, 1.24245, 0.198182], [1.51855, 4.27955, -0.198182], [4.27955, 4.00345, 0.198182], [0.276106, 0.0, 1.981864], [2.484894, 2.761, 1.981864], [1.24245, 1.51855, 4.16191], [4.00345, 1.24245, 3.765546], [1.51855, 4.27955, 4.16191], [4.27955, 4.00345, 3.765546], [-0.276106, 0.0, 5.945592], [3.037106, 2.761, 5.945592], [0.0, 0.0, 0.0], [2.761, 2.761, 0.0], [0.0, 0.0, 3.963728], [2.761, 2.761, 3.963728], [2.761, 0.0, 1.981864], [0.0, 2.761, 1.981864], [2.761, 0.0, 5.945592], [0.0, 2.761, 5.945592]]}, "structure_after_relaxing_A": {"symbols": ["O", "O", "O", "O", "O", "O", "O", "O", "O", "O", "O", "O", "Sc", "Sc", "Sc", "Sc", "Y", "Y", "Y", "Y"], "cell": [[5.522, 0.0, 0.0], [0.0, 5.522, 0.0], [0.0, 0.0, 7.981033]], "positions": [[1.084142, 1.678432, 7.431227], [3.845142, 1.082568, 0.549806], [1.676858, 4.439432, 7.431227], [4.437858, 3.843568, 0.549806], [0.70986, 0.298744, 1.995258], [2.05114, 3.059744, 1.995258], [1.084142, 1.678432, 4.540322], [3.845142, 1.082568, 3.440711], [1.676858, 4.439432, 4.540322], [4.437858, 3.843568, 3.440711], [4.81214, -0.298744, 5.985775], [3.47086, 2.462256, 5.985775], [-0.0, 0.0, 0.0], [2.761, 2.761, 0.0], [0.0, -0.0, 3.990517], [2.761, 2.761, 3.990517], [2.864634, -0.308321, 1.995258], [-0.103634, 2.452679, 1.995258], [2.657366, 0.308321, 5.985775], [0.103634, 3.069321, 5.985775]]}}, {"material": "Ba₀.₅Sr₀.₅Sn₀.₂₅Ge₀.₇₅O₃", "is_an_ordered_model_of_an_alloy": true, "strains_along_the_cell_vectors_in_the_plane_percent": [-0.32, -0.32], "principal_strains_in_the_plane_percent": [-0.32, -0.32], "strain_along_the_growth_percent": 0.25, "mean_bonds_A": {"Sn–O": 2.041, "Ge–O": 1.928}, "mean_B_O_B_angles_degrees": {"in the plane": 177.5, "across the plane": 180.0}, "electronic_permittivity_r2scan": 4.53, "share_of_exact_exchange": 0.221, "orbitals_of_the_edges_r2scan": {"valence": {"O 2p": 1.0}, "conduction": {"O 2s": 0.248, "O 2p": 0.01, "Sn 5s": 0.216, "Ge 4s": 0.514, "Ba 6s": 0.005}}, "gap_eV": {"r²SCAN": 0.878, "HSE06": 1.892, "dielectric-dependent hybrid": 2.311, "that hybrid with spin–orbit coupling": 2.31}, "structure_before_relaxing_A": {"symbols": ["O", "O", "O", "O", "O", "O", "O", "O", "O", "O", "O", "O", "Sn", "Ge", "Ge", "Ge", "Ba", "Sr", "Ba", "Sr"], "cell": [[5.522, 0.0, 0.0], [0.0, 5.522, 0.0], [0.0, 0.0, 7.850314]], "positions": [[1.24245, 1.51855, -0.196251], [4.00345, 1.24245, 0.196251], [1.51855, 4.27955, -0.196251], [4.27955, 4.00345, 0.196251], [0.276109, 0.0, 1.962578], [2.484891, 2.761, 1.962578], [1.24245, 1.51855, 4.121408], [4.00345, 1.24245, 3.728905], [1.51855, 4.27955, 4.121408], [4.27955, 4.00345, 3.728905], [-0.276109, 0.0, 5.887735], [3.037109, 2.761, 5.887735], [0.0, 0.0, 0.0], [2.761, 2.761, 0.0], [0.0, 0.0, 3.925157], [2.761, 2.761, 3.925157], [2.761, 0.0, 1.962578], [0.0, 2.761, 1.962578], [2.761, 0.0, 5.887735], [0.0, 2.761, 5.887735]]}, "structure_after_relaxing_A": {"symbols": ["O", "O", "O", "O", "O", "O", "O", "O", "O", "O", "O", "O", "Sn", "Ge", "Ge", "Ge", "Ba", "Sr", "Ba", "Sr"], "cell": [[5.522, 0.0, 0.0], [0.0, 5.522, 0.0], [-6.9e-05, 7.6e-05, 7.854736]], "positions": [[1.411279, 1.466113, 7.854746], [4.110201, 1.465619, 0.000126], [1.41173, 4.056457, 7.85461], [4.110652, 4.055963, -1e-05], [4e-05, -0.000114, 2.054431], [2.760885, 2.761094, 2.014247], [1.346062, 1.412369, 3.927312], [4.176011, 1.412574, 3.927227], [1.34592, 4.109502, 3.927509], [4.175869, 4.109707, 3.927424], [5.521891, 0.00019, 5.800305], [2.761046, 2.760982, 5.840488], [0.0, 0.0, -0.0], [2.761, 2.761, -0.0], [-3.5e-05, 3.8e-05, 3.927368], [2.760965, 2.761038, 3.927368], [2.760979, 1.8e-05, 2.011131], [-1.7e-05, 2.761044, 2.033049], [2.760952, 5.8e-05, 5.843605], [-5.3e-05, 2.761032, 5.821686]]}}], "superlattice": {"thicknesses_A": {"Ba₀.₅Sr₀.₅Sn₀.₂₅Ge₀.₇₅O₃": 21.6, "YScO₃": 25.9}, "atoms_held": [1, 3, 6, 8, 11, 14, 17, 20, 23, 26, 29, 31, 34, 36, 39, 42, 45, 48, 51, 53, 56, 59, 63, 66, 70, 73, 76, 79, 82, 85, 89, 92, 95, 98, 102, 105, 108, 111, 115, 118], "structure_before_relaxing_A": {"symbols": ["O", "O", "O", "O", "O", "O", "O", "O", "O", "O", "O", "O", "O", "O", "O", "O", "O", "O", "O", "O", "O", "O", "O", "O", "O", "O", "O", "O", "O", "O", "O", "O", "O", "Sn", "Sn", "Sn", "Ge", "Ge", "Ge", "Ge", "Ge", "Ge", "Ge", "Ge", "Ba", "Ba", "Ba", "Sr", "Sr", "Sr", "Ba", "Ba", "Sr", "Sr", "Sr", "O", "O", "O", "O", "O", "O", "O", "O", "O", "O", "O", "O", "O", "O", "O", "O", "O", "O", "O", "O", "O", "O", "O", "O", "O", "O", "O", "O", "O", "O", "O", "O", "O", "O", "O", "O", "O", "O", "O", "Sc", "Sc", "Sc", "Sc", "Sc", "Sc", "Sc", "Sc", "Sc", "Sc", "Sc", "Sc", "Sc", "Y", "Y", "Y", "Y", "Y", "Y", "Y", "Y", "Y", "Y", "Y", "Y", "Y"], "cell": [[5.522, 0.0, 0.0], [0.0, 5.522, 0.0], [-0.00019, 0.000209, 47.538881]], "positions": [[1.411348, 1.466037, 1e-05], [1.411279, 1.466113, 7.854746], [1.41121, 1.466189, 15.709482], [4.110132, 1.465695, 7.854862], [4.110063, 1.465771, 15.709598], [1.411609, 4.05659, 47.538755], [1.41173, 4.056457, 7.85461], [1.411661, 4.056533, 15.709346], [4.110583, 4.056039, 7.854726], [4.110514, 4.056115, 15.709462], [4e-05, 5.521886, 2.054431], [-2.9e-05, 5.521962, 9.909167], [5.521902, 5.522038, 17.763903], [2.760885, 2.761094, 2.014247], [2.760816, 2.76117, 9.868983], [2.760747, 2.761246, 17.723719], [1.346062, 1.412369, 3.927312], [1.345993, 1.412445, 11.782048], [1.345924, 1.412521, 19.636784], [4.176011, 1.412574, 3.927227], [4.175942, 1.41265, 11.781963], [4.175873, 1.412726, 19.636699], [1.34592, 4.109502, 3.927509], [1.345851, 4.109578, 11.782245], [1.345782, 4.109654, 19.636981], [4.175869, 4.109707, 3.927424], [4.1758, 4.109783, 11.78216], [4.175731, 4.109859, 19.636896], [5.521891, 0.00019, 5.800305], [5.521822, 0.000266, 13.655041], [2.761046, 2.760982, 5.840488], [2.760977, 2.761058, 13.695224], [2.760908, 2.761134, 21.54996], [0.0, -0.0, 0.0], [5.521931, 7.6e-05, 7.854736], [5.521862, 0.000152, 15.709472], [2.760931, 2.761076, 7.854736], [2.760862, 2.761152, 15.709472], [5.521965, 3.8e-05, 3.927368], [5.521896, 0.000114, 11.782104], [5.521827, 0.00019, 19.63684], [2.760965, 2.761038, 3.927368], [2.760896, 2.761114, 11.782104], [2.760827, 2.76119, 19.63684], [2.760979, 1.8e-05, 2.011131], [2.76091, 9.4e-05, 9.865867], [2.760841, 0.00017, 17.720603], [5.521983, 2.761044, 2.033049], [5.521914, 2.76112, 9.887785], [5.521845, 2.761196, 17.742521], [2.760952, 5.8e-05, 5.843605], [2.760883, 0.000134, 13.698341], [5.521947, 2.761032, 5.821686], [5.521878, 2.761108, 13.676422], [5.521809, 2.761184, 21.531158], [1.083952, 1.678641, 23.045976], [1.083952, 1.678641, 31.027009], [1.083952, 1.678641, 39.008042], [3.844952, 1.082777, 24.145588], [3.844952, 1.082777, 32.126621], [3.844952, 1.082777, 40.107654], [3.845142, 1.082568, 0.549806], [1.676668, 4.439641, 23.045976], [1.676668, 4.439641, 31.027009], [1.676668, 4.439641, 39.008042], [4.437668, 3.843777, 24.145588], [4.437668, 3.843777, 32.126621], [4.437668, 3.843777, 40.107654], [4.437858, 3.843568, 0.549806], [0.70967, 0.298953, 25.59104], [0.70967, 0.298953, 33.572073], [0.70967, 0.298953, 41.553106], [2.05095, 3.059953, 25.59104], [2.05095, 3.059953, 33.572073], [2.05095, 3.059953, 41.553106], [1.083952, 1.678641, 28.136104], [1.083952, 1.678641, 36.117137], [1.083952, 1.678641, 44.09817], [3.844952, 1.082777, 27.036493], [3.844952, 1.082777, 35.017526], [3.844952, 1.082777, 42.998559], [1.676668, 4.439641, 28.136104], [1.676668, 4.439641, 36.117137], [1.676668, 4.439641, 44.09817], [4.437668, 3.843777, 27.036493], [4.437668, 3.843777, 35.017526], [4.437668, 3.843777, 42.998559], [4.81195, 5.223465, 21.600524], [4.81195, 5.223465, 29.581557], [4.81195, 5.223465, 37.56259], [4.81195, 5.223465, 45.543623], [3.47067, 2.462465, 29.581557], [3.47067, 2.462465, 37.56259], [3.47067, 2.462465, 45.543623], [5.52181, 0.000209, 23.595782], [5.52181, 0.000209, 31.576815], [5.52181, 0.000209, 39.557848], [2.76081, 2.761209, 23.595782], [2.76081, 2.761209, 31.576815], [2.76081, 2.761209, 39.557848], [2.761, 2.761, -0.0], [5.52181, 0.000209, 27.586299], [5.52181, 0.000209, 35.567332], [5.52181, 0.000209, 43.548365], [2.76081, 2.761209, 27.586299], [2.76081, 2.761209, 35.567332], [2.76081, 2.761209, 43.548365], [2.864444, 5.213888, 25.59104], [2.864444, 5.213888, 33.572073], [2.864444, 5.213888, 41.553106], [5.418176, 2.452888, 25.59104], [5.418176, 2.452888, 33.572073], [5.418176, 2.452888, 41.553106], [2.657176, 0.30853, 21.600524], [2.657176, 0.30853, 29.581557], [2.657176, 0.30853, 37.56259], [2.657176, 0.30853, 45.543623], [0.103444, 3.06953, 29.581557], [0.103444, 3.06953, 37.56259], [0.103444, 3.06953, 45.543623]]}, "structure_after_relaxing_A": {"symbols": ["O", "O", "O", "O", "O", "O", "O", "O", "O", "O", "O", "O", "O", "O", "O", "O", "O", "O", "O", "O", "O", "O", "O", "O", "O", "O", "O", "O", "O", "O", "O", "O", "O", "Sn", "Sn", "Sn", "Ge", "Ge", "Ge", "Ge", "Ge", "Ge", "Ge", "Ge", "Ba", "Ba", "Ba", "Sr", "Sr", "Sr", "Ba", "Ba", "Sr", "Sr", "Sr", "O", "O", "O", "O", "O", "O", "O", "O", "O", "O", "O", "O", "O", "O", "O", "O", "O", "O", "O", "O", "O", "O", "O", "O", "O", "O", "O", "O", "O", "O", "O", "O", "O", "O", "O", "O", "O", "O", "O", "Sc", "Sc", "Sc", "Sc", "Sc", "Sc", "Sc", "Sc", "Sc", "Sc", "Sc", "Sc", "Sc", "Y", "Y", "Y", "Y", "Y", "Y", "Y", "Y", "Y", "Y", "Y", "Y", "Y"], "cell": [[5.522, 0.0, 0.0], [0.0, 5.522, 0.0], [-0.00019, 0.000209, 47.538881]], "positions": [[1.127001, 1.616104, -0.501187], [1.411279, 1.466113, 7.854746], [1.427219, 1.446237, 15.674838], [4.110132, 1.465695, 7.854862], [4.119017, 1.497796, 15.75297], [1.650221, 4.421557, 47.000376], [1.41173, 4.056457, 7.85461], [1.370113, 4.027431, 15.669223], [4.110583, 4.056039, 7.854726], [4.069943, 4.075249, 15.758467], [0.09449, 5.574, 2.048659], [-2.9e-05, 5.521962, 9.909167], [5.618958, 5.55271, 17.777241], [2.644455, 2.743077, 2.094975], [2.760816, 2.76117, 9.868983], [2.580108, 2.780749, 17.785586], [1.349197, 1.381295, 4.019628], [1.345993, 1.412445, 11.782048], [1.243848, 1.318255, 19.915035], [4.172437, 1.400037, 3.934039], [4.175942, 1.41265, 11.781963], [4.046044, 1.33515, 19.482213], [1.315874, 4.087992, 4.002411], [1.345851, 4.109578, 11.782245], [1.632938, 4.237416, 19.953699], [4.175036, 4.110836, 3.913693], [4.1758, 4.109783, 11.78216], [4.358243, 4.033015, 19.433718], [5.49299, -0.011804, 5.821163], [5.521822, 0.000266, 13.655041], [2.790914, 2.760059, 5.85762], [2.760977, 2.761058, 13.695224], [3.098961, 2.593767, 21.462692], [-0.034627, 0.003293, -0.091382], [5.521931, 7.6e-05, 7.854736], [5.511767, -0.000965, 15.727664], [2.760931, 2.761076, 7.854736], [2.741165, 2.764699, 15.690023], [5.531474, -0.012715, 3.942241], [5.521896, 0.000114, 11.782104], [5.407252, 0.075566, 19.710279], [2.7359, 2.739045, 3.959244], [2.760896, 2.761114, 11.782104], [2.900321, 2.885743, 19.66202], [2.765186, -0.045038, 2.067662], [2.76091, 9.4e-05, 9.865867], [2.725752, 0.010702, 17.728305], [5.523368, 2.719457, 2.176316], [5.521914, 2.76112, 9.887785], [5.555225, 2.73387, 17.693886], [2.760865, -0.010215, 5.861401], [2.760883, 0.000134, 13.698341], [5.506017, 2.755111, 5.854316], [5.521878, 2.761108, 13.676422], [5.589399, 2.919656, 21.541989], [1.212683, 1.594956, 23.133941], [1.083952, 1.678641, 31.027009], [1.086394, 1.683431, 38.999819], [3.939675, 1.118429, 24.035431], [3.844952, 1.082777, 32.126621], [3.856533, 1.095525, 40.095067], [3.780968, 0.99193, 0.03002], [1.835636, 4.528955, 23.120392], [1.676668, 4.439641, 31.027009], [1.676792, 4.442574, 38.997064], [4.482714, 3.846652, 24.092672], [4.437668, 3.843777, 32.126621], [4.436025, 3.855205, 40.085974], [4.610459, 3.732348, 0.149559], [0.73202, 0.283745, 25.595541], [0.70967, 0.298953, 33.572073], [0.734064, 0.314729, 41.516692], [2.07096, 3.073309, 25.570037], [2.05095, 3.059953, 33.572073], [2.041671, 3.07256, 41.51825], [1.103929, 1.666766, 28.129754], [1.083952, 1.678641, 36.117137], [1.095947, 1.677272, 44.091701], [3.866086, 1.099222, 26.966047], [3.844952, 1.082777, 35.017526], [3.859878, 1.087809, 42.978639], [1.659445, 4.416132, 28.157021], [1.676668, 4.439641, 36.117137], [1.703881, 4.454889, 44.057317], [4.440459, 3.853274, 26.994759], [4.437668, 3.843777, 35.017526], [4.446392, 3.853802, 42.954429], [4.99764, 5.453908, 21.510858], [4.806376, 5.222795, 29.573593], [4.81195, 5.223465, 37.56259], [4.891058, 5.252151, 45.446219], [3.479144, 2.457823, 29.569124], [3.47067, 2.462465, 37.56259], [3.421104, 2.536969, 45.450488], [5.620184, -0.027912, 23.606938], [5.52181, 0.000209, 31.576815], [5.527249, 0.005602, 39.535712], [2.749445, 2.775333, 23.602593], [2.76081, 2.761209, 31.576815], [2.760862, 2.767199, 39.539171], [2.868517, 2.788751, -0.05527], [5.527211, -0.002363, 27.569928], [5.52181, 0.000209, 35.567332], [5.568756, -0.002339, 43.476146], [2.774495, 2.77149, 27.566358], [2.76081, 2.761209, 35.567332], [2.749072, 2.775403, 43.493226], [2.903037, 5.236881, 25.489497], [2.864444, 5.213888, 33.572073], [2.885412, 5.218594, 41.530069], [5.431624, 2.445577, 25.556182], [5.418176, 2.452888, 33.572073], [5.413553, 2.458417, 41.515603], [2.660057, 0.317106, 21.565429], [2.649735, 0.307268, 29.572902], [2.657176, 0.30853, 37.56259], [2.705568, 0.346677, 45.496604], [0.117138, 3.069108, 29.567098], [0.103444, 3.06953, 37.56259], [0.078418, 3.054829, 45.532206]]}}, "run_times": ["r²SCAN relaxation of a strained layer in the DFT code, 4 runs (20 atoms): 51 to 73 s each on 16 vCPUs (AMD EPYC, Intel Xeon).", "r²SCAN bands and permittivity of a strained layer in the DFT code, 2 runs (20 atoms): 96 to 166 s each on 16 vCPUs (Intel Xeon).", "r²SCAN, HSE06, dielectric-dependent hybrid and spin–orbit levels of a strained layer in the DFT code, 2 runs (20 atoms): 179 to 192 s each on 16 vCPUs (Intel Xeon).", "r²SCAN relaxation of the superlattice (120 atoms): 373 s on 16 vCPUs (Intel Xeon)."]}